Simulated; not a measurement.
{"formula": "C13H9CoNO5", "space_group": "C2/c", "property": "electric field gradients and quadrupole couplings", "method": {"name": "r²SCAN+rVV10", "program": "dft", "known_error": "In our tests on 74 crystals, none a known magnet or with a U, 83 quadrupole couplings lay typically 10% from the measured ones, but small ones can be far off, and in four salts with nearly degenerate d orbitals Fe's Mössbauer splittings were mostly 1.6 to 3 times too large."}, "notes": ["The gradients are for atoms at rest. Vzz is the tensor's principal value of largest size. A coupling is the size of eQVzz/h, for the isotope's tabulated quadrupole moment Q (Stone, IAEA, INDC(NDS)-0833, 2021). A site's number counts its element's sites in the structure's order.", "The gradients are those of the magnetic state, whose order, uneven filling of the orbitals or slight distortion can give a site a gradient or an asymmetry that the structure's symmetry forbids. Where it makes a site's atoms differ, the largest is given. An NQR line leaves out the hyperfine field of that order, which would split it.", "Our tests had no ²H, and no ¹⁴N in a molecule. Where water or a CH₃, NH₃ or NH₄ group turns, a measured coupling is an average, and can be far smaller.", "The remaining notes are on the crystal's structure and ground state.", "Without a U, the gap in r²SCAN+rVV10 of a compound with moments on an open d shell can be several times too narrow.", "r²SCAN+rVV10 can choose the wrong magnetic order, or give one to a crystal that really has none."], "caution": "The crystal's structure or ground state is in some doubt; see the notes after the results.", "structure": {"cell": {"a": 19.941, "b": 9.177, "c": 6.992, "beta": 106.45}, "sites": [["N", "4e", 0, 0.2593, 0.25], ["H", "4e", 0, 0.6755, 0.25], ["H", "8f", 0.1125, 0.464, 0.8439], ["H", "8f", 0.1068, 0.2604, 0.3365], ["H", "8f", 0.1851, 0.1355, 0.2142], ["H", "8f", 0.1929, 0.2741, 0.638], ["Co", "4a", 0, 0, 0], ["C", "4e", 0, 0.5576, 0.25], ["C", "8f", 0.0617, 0.3304, 0.3003], ["C", "8f", 0.0625, 0.4805, 0.302], ["C", "8f", 0.1073, 0.1513, 0.8332], ["C", "8f", 0.1814, 0.2014, 0.918], ["C", "8f", 0.2137, 0.1875, 0.1224], ["C", "8f", 0.2183, 0.2637, 0.7963], ["O", "4e", 0, 0.1143, 0.25], ["O", "8f", 0.071, 0.143, 0.954], ["O", "8f", 0.0865, 0.1249, 0.6488]], "relaxed_in": "r²SCAN+rVV10", "starting_structure": "a measured one from the Crystallography Open Database"}, "values": {"sites": {"N": {"Vzz_1e21_V_per_m2": 5.31, "asymmetry": 0.42, "isotope": "14N", "quadrupole_coupling_size_MHz": 2.63, "highest_NQR_line_MHz": 2.25}, "H1": {"Vzz_1e21_V_per_m2": 2.75, "asymmetry": 0.07, "isotope": "2H", "quadrupole_coupling_size_MHz": 0.19, "highest_NQR_line_MHz": 0.146}, "H2": {"Vzz_1e21_V_per_m2": 2.85, "asymmetry": 0.06, "isotope": "2H", "quadrupole_coupling_size_MHz": 0.197, "highest_NQR_line_MHz": 0.151}, "H3": {"Vzz_1e21_V_per_m2": 2.93, "asymmetry": 0.09, "isotope": "2H", "quadrupole_coupling_size_MHz": 0.202, "highest_NQR_line_MHz": 0.156}, "H4": {"Vzz_1e21_V_per_m2": 2.88, "asymmetry": 0.04, "isotope": "2H", "quadrupole_coupling_size_MHz": 0.199, "highest_NQR_line_MHz": 0.151}, "H5": {"Vzz_1e21_V_per_m2": 2.93, "asymmetry": 0.04, "isotope": "2H", "quadrupole_coupling_size_MHz": 0.203, "highest_NQR_line_MHz": 0.154}, "Co": {"Vzz_1e21_V_per_m2": 10.1, "asymmetry": 0.41, "Vzz_axis": "at 57° to its shortest bond (to O)", "isotope": "59Co", "quadrupole_coupling_size_MHz": 103, "highest_NQR_line_MHz": 21.6}, "C1": {"Vzz_1e21_V_per_m2": 3.92, "asymmetry": 0.2}, "C2": {"Vzz_1e21_V_per_m2": -3.21, "asymmetry": 0.35}, "C3": {"Vzz_1e21_V_per_m2": 2.87, "asymmetry": 0.18}, "C4": {"Vzz_1e21_V_per_m2": 3.37, "asymmetry": 0.36}, "C5": {"Vzz_1e21_V_per_m2": 2.79, "asymmetry": 0.31}, "C6": {"Vzz_1e21_V_per_m2": 3.21, "asymmetry": 0.08}, "C7": {"Vzz_1e21_V_per_m2": 3.08, "asymmetry": 0.13}, "O1": {"Vzz_1e21_V_per_m2": 26.4, "asymmetry": 0.48, "isotope": "17O", "quadrupole_coupling_size_MHz": 16.3, "highest_NQR_line_MHz": 4.7}, "O2": {"Vzz_1e21_V_per_m2": -12.7, "asymmetry": 0.68, "isotope": "17O", "quadrupole_coupling_size_MHz": 7.88, "highest_NQR_line_MHz": 2.2}, "O3": {"Vzz_1e21_V_per_m2": -12.1, "asymmetry": 0.64, "isotope": "17O", "quadrupole_coupling_size_MHz": 7.48, "highest_NQR_line_MHz": 2.1}}}, "ground_state": {"method": "r²SCAN+rVV10", "program": "dft", "energy_above_hull_meV_per_atom": 252, "magnetic_order": "ferromagnetic", "kind_of_order_is_decided_in_this_method": false}, "notes_on_the_results": {"notes": ["By Löwdin's projections, Co's d orbitals hold 7.24 electrons, and dxy + dx²−y² − (dxz + dyz)/2 − dz² is +0.38, with z along the axis of Vzz. These counts move charge from anions to cations, so they compare only between sites with like neighbours, and to about 0.03 electron. A positive imbalance makes Vzz more positive, but uneven p orbitals, which aren't counted, often outweigh it.", "The remaining notes are on the crystal's structure and ground state.", "The crystal's relaxation moved far from the starting structure.", "The magnetic order is undecided, since the lowest states are too close to rank with confidence."]}, "run_times": {"this_property": ["r²SCAN+rVV10 single point with electric field gradients (58 atoms, 72 k-points, spin-polarised): 98 s on 16 vCPUs (AMD EPYC).", "r²SCAN+rVV10 single point (58 atoms, 72 k-points, spin-polarised): 2.0 min on 16 vCPUs (AMD EPYC).", "Together these used 58 vCPU-minutes."]}}